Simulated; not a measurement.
{"formula": "NiCo2O6", "space_group": "Cmce", "property": "one free layer's structure and bands, and the energy to peel it off the crystal", "method": {"name": "r²SCAN+U+rVV10 (U = 2.4 eV on Ni and 2.3 eV on Co), with HSE06 for the gap that is marked so", "program": "dft", "known_error": "Layers with moments or a Hubbard U are all but untested against measurement, and in our tests of r²SCAN+rVV10 on others its exfoliation energies lay within the wide scatter of measurements for three crystals and 35% under the one measurement for a fourth, the gaps of 11 monolayers were on average a fifth narrower than tunnelling spectra give on a substrate (which itself narrows them), and the ionisation energies of three dichalcogenides were within 0.15 eV of the usual values on a substrate, so that with the narrow gaps their affinities came out 0.4 to 0.6 eV too large, while wide-gap BN's ionisation energy was 1.5 eV too small. Those tests were all without HSE06."}, "notes": ["The layer's gap and levels depend on the Hubbard U, and on the program: in our tests on three such layers, two programs' gaps differed by 0.03 to 0.5 eV.", "The layer's values leave out spin–orbit coupling.", "The free layer keeps the order of spins that it has within the crystal, and no other was tried.", "The shortest contact between the crystal's layers is O–O.", "The layer was relaxed with about 14 Å of vacuum between its images, keeping its symmetry, and wasn't tested for distortions or unstable vibrations. Its cell is converged to about 0.3% by its stress, with any steps made between relaxations in fixed cells.", "The space group and the ground state are the bulk crystal's, as are the sizes of the errors in the later notes, though their warnings about the method hold for the layer too.", "The remaining notes are on the crystal's structure and ground state.", "In our tests on oxides, the gap in r²SCAN with a U missed measured ones by 0.5 eV on average, and was about as often too wide as too narrow.", "r²SCAN+U+rVV10 can choose the wrong magnetic order, or give one to a crystal that really has none."], "caution": "Some of these results are doubtful; see the notes after them.", "values": {"exfoliation_energy_meV_per_Å2": 21.2, "exfoliation_energy_meV_per_atom": 48, "exfoliation_energy_from_a_better_stacking_meV_per_Å2": 22.7, "layer_band_gap_eV": 1.54, "layer_gap_is_direct": false, "layer_least_direct_gap_eV": 1.81, "layer_valence_top_at": "M", "layer_conduction_bottom_at": "K", "layer_band_gap_hse06_eV": 2.54, "layer_ionisation_energy_eV": 8.75, "layer_electron_affinity_eV": 7.21, "layer_magnetic_order": "antiferromagnetic", "layer_thickness_between_outermost_nuclei_Å": 1.87, "layer_strain_when_freed_percent": {"least": -0.3, "greatest": 0.1}, "layer_spacing_in_the_crystal_Å": 4.41, "shortest_contact_between_layers_Å": 2.9}, "structure": {"free_layer": {"layer_group_in_its_standard_setting": "p-31m", "cell": {"a": 4.833, "b": 4.833, "gamma": 120.0}, "columns": ["element", "x", "y", "height_Å", "moment_within_its_sphere_μB"], "atoms": [["Ni", 0.0, 0.0, 0.0, 0.0], ["Co", 0.3333, 0.6667, 0.0, -1.02], ["Co", 0.6667, 0.3333, 0.0, 1.02], ["O", 0.0, 0.3321, -0.934, 0.0], ["O", 0.3321, 0.0, -0.934, 0.0], ["O", 0.6679, 0.6679, -0.934, 0.0], ["O", 0.0, 0.6679, 0.934, 0.0], ["O", 0.3321, 0.3321, 0.934, 0.0], ["O", 0.6679, 0.0, 0.934, 0.0]], "relaxed_in": "r²SCAN+U+rVV10 (U = 2.4 eV on Ni and 2.3 eV on Co)"}, "bulk_crystal": {"cell": {"a": 8.4, "b": 4.828, "c": 8.818}, "sites": [["Ni", "4a", 0, 0, 0], ["Co", "8d", 0.3334, 0, 0], ["O", "8f", 0, 0.1674, 0.3944], ["O", "16g", 0.166, 0.1657, 0.1057]], "relaxed_in": "r²SCAN+U+rVV10 (U = 2.4 eV on Ni and 2.3 eV on Co)", "starting_structure": "a calculated one from the Materials Project"}}, "ground_state": {"method": "r²SCAN+U+rVV10", "program": "dft", "energy_above_hull_meV_per_atom": 188, "magnetic_order": "antiferromagnetic"}, "notes_on_the_results": {"notes": ["By an estimate from runs of rigid layers, the crystal would gain 1.5 meV/Å² by sliding its layers to another stacking.", "Where the edges lie is less sure than the gap, since other valleys may come close.", "In HSE06, by the DFT code, at the same positions and without spin–orbit coupling, the layer's gap is 2.54 eV. If this gap lies between the filled and the empty d levels of Ni, HSE06 may overstate it, since in pyrite it sets such levels over 1 eV farther apart than GW does (Zhang and Jiang, 2021, Front. Chem. 9, 747972). The crystal's gap in HSE06 is 2.15 eV.", "Its electrons with a Hubbard U keep the orbitals that they fill in the crystal."]}, "run_times": {"this_property": ["r²SCAN+U+rVV10 single point, 3 runs (spin-polarised): from 25 s (9 atoms, 25 k-points, cell with vacuum) to 32 s (18 atoms, 75 k-points) on 4 vCPUs (AMD EPYC), summing to 87 s.", "r²SCAN+U+rVV10 single point, 16 runs (18 atoms, 75 k-points, spin-polarised): 15 to 23 s each on 16 vCPUs (AMD EPYC), summing to 4.7 min.", "r²SCAN+U+rVV10 relaxation in a fixed cell, 4 runs (9 atoms, 25 k-points, spin-polarised, cell with vacuum, 4 steps): 10 to 16 s each on 16 vCPUs (AMD EPYC), summing to 50 s.", "r²SCAN+U+rVV10 single point with band energies, 2 runs (9 atoms, 25 k-points, bands at 62 k-points, spin-polarised, cell with vacuum): 19 to 22 s each on 16 vCPUs (AMD EPYC).", "r²SCAN+U+rVV10 single point with band energies (9 atoms, 25 k-points, bands at 15 k-points, spin-polarised, cell with vacuum): 50 s on 4 vCPUs (AMD EPYC).", "HSE06 single point with band energies, 2 runs (bands at 5 k-points, spin-polarised): 53 s (9 atoms, 30 k-points) and 85 s (18 atoms, 75 k-points) on 16 vCPUs (AMD EPYC).", "Together these used 2.4 vCPU-hours."]}}